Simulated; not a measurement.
{"formula": "BaSe2", "space_group": "I4_1/amd", "property": "effective masses", "method": {"name": "r²SCAN+rVV10 without spin–orbit coupling or phonons, as the bare bands' conductivity masses, averaged over each edge's carriers at 300 K", "program": "The DFT code and BoltzTraP2 26.3.1", "known_error": "In our tests against HSE06 with spin–orbit coupling, r²SCAN's mean masses were 8% off for the electrons of 12 semiconductors and 13% off for the holes of nine, which were mostly too light."}, "notes": ["A carrier's mass is the harmonic mean over directions.", "The distance to the next band is the least at one k-point, among the states within 0.1 eV of the edge.", "Coordinates of k are in the reciprocal axes of the conventional cell."], "caution": "The crystal's structure or ground state is in some doubt; see the notes after the results.", "values": {"electron_mass_mₑ": 0.39, "electron_masses_by_direction_mₑ": {"in the ab plane": 0.64, "along c": 0.22}, "electron_density_of_states_mass_mₑ": 0.43, "effective_density_of_conduction_states_at_300_K_per_cm3": 7.1e+18, "conduction_bottom_at": "Γ", "distance_to_the_next_conduction_band_eV": 0.41, "hole_mass_mₑ": 0.82, "hole_masses_by_direction_mₑ": {"in the ab plane": 0.72, "along c": 1.1}, "hole_density_of_states_mass_mₑ": 2.6, "effective_density_of_valence_states_at_300_K_per_cm3": 1.1e+20, "valence_top_at": "near k = (0.37, 0, 1)", "distance_to_the_next_valence_band_eV": 0.29}, "structure": {"origin_choice": 2, "cell": {"a": 4.408, "c": 20.291}, "sites": [["Ba", "4a", 0, 0.75, 0.125], ["Se", "8e", 0, 0.25, 0.3151]], "relaxed_in": "r²SCAN+rVV10", "starting_structure": "a calculated one from the Alexandria database"}, "ground_state": {"method": "r²SCAN+rVV10", "program": "dft", "energy_above_hull_meV_per_atom": 63, "magnetic_order": "none"}, "notes_on_the_results": {"notes": ["The remaining notes are on the crystal's structure and ground state.", "Another structure of this formula, a measured one (COD 7221479) in space group C2/c, lies 52 meV per atom below the crystal.", "At its size, the gap in r²SCAN+rVV10 is typically 20 to 40% too narrow, by our tests, and can be under half the real one."]}, "run_times": {"this_property": ["r²SCAN+rVV10 single point with band energies, 2 runs (6 atoms, 147 k-points): 11 s (bands at 1 k-point) and 12 s (bands at 35 k-points) on 4 vCPUs (Intel Xeon).", "r²SCAN+rVV10 single point with band energies, 5 runs (6 atoms, 147 k-points): from 6 s (bands at 147 k-points) to 27 s (bands at 320 k-points) on 16 vCPUs, summing to 61 s.", "BoltzTraP2, band interpolation and Boltzmann transport (6 atoms, 3 bands, 650 irreducible k-points): 15 s on 4 vCPUs (Intel Xeon).", "Together these used 19 vCPU-minutes."]}}